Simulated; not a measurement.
{"formula": "SrNiSnAs", "space_group": "Cmcm", "property": "optical response and colour of a metal", "method": {"name": "r²SCAN", "program": "dft", "known_error": "In our tests on 21 metals, its reflectance near 633 nm missed the measured one by 4 percentage points in the median, but by 19 to 28 in copper, TiN and AuAl₂, and in an earlier test by 38 in VN."}, "notes": ["The spectrum is that of independent particles, without local fields or spin–orbit coupling. The free electrons' damping isn't calculated, but taken as 0.1 eV. The transitions between bands are smeared by 0.1 eV, and their lifetimes, which would smooth peaks and dips, are left out.", "A reflectance is a flat surface's at normal incidence, and the colour is that of its mirror reflection in daylight. They and ε are means over polarisations. The film is free-standing and has that mean ε, and the sunlight is AM1.5G. The sphere is far smaller than the wavelength, and a value for a range is a mean over photon energy.", "The lowest plasmon is taken as the first energy at which ε₁ rises through zero with an ε₂ under 2, or under 5 if that zero is sharp. The strongest peak of energy loss can lie far higher. Over 8 eV ε₁ often grazes zero, so the plasmon can be many eV wide, and another zero could have counted. Its energy hasn't been tested against measurement."], "structure": {"cell": {"a": 4.461, "b": 17.584, "c": 4.475}, "sites": [["Sr", "4c", 0, 0.0962, 0.25], ["Ni", "4c", 0, 0.3268, 0.25], ["Sn", "4c", 0, 0.7493, 0.25], ["As", "4c", 0, 0.4569, 0.25]], "relaxed_in": "r²SCAN", "starting_structure": "a calculated one from the Open Quantum Materials Database"}, "values": {"unscreened_plasma_energy_of_free_electrons_eV": 3.8, "least_unscreened_plasma_energy_over_polarisations_eV": 2.94, "polarisation_of_plasmon_and_onset": "along a", "lowest_plasmon_eV": 14.03, "interband_onset_eV": null, "reflectance_percent": {"450 nm": 42, "550 nm": 50, "633 nm": 48, "650 nm": 48}, "permittivity_at_633_nm": {"ε1": -0.14, "ε2": 15}, "interband_ε2": {"0.5 eV": 38, "0.75 eV": 35, "1 eV": 33, "1.25 eV": 18, "1.5 eV": 18, "2 eV": 15, "3 eV": 9.6, "5 eV": 7.2}, "plasmonic_quality_−ε1/ε2_at_633_nm": 0.01, "colour_CIELAB": {"L*": 75, "a*": -2, "b*": 7, "C*": 7}, "sunlight_absorbed_by_an_opaque_piece_percent": 46, "daylight_through_a_10_nm_film_percent": 32, "width_of_hyperbolic_range_eV": 0.0, "absorption_of_a_small_sphere_in_water_um2_per_um3": {"400 to 700 nm": 20, "700 to 1350 nm": 8.0}, "mean_interband_ε2_from_800_to_2500_nm": 28}, "ground_state": {"method": "r²SCAN", "program": "dft", "energy_above_hull_meV_per_atom": 80, "magnetic_order": "none"}, "notes_on_the_results": {"notes": ["The free electrons' plasma energy is 3.80 eV (4.4 along a, 2.9 along b and 3.9 along c). The plasmon is given for light polarised along a, where the crystal conducts best. That polarisation's ε₁ first rises through zero at 1.69 eV, but with an ε₂ of 8.9 that is too damped to count as a plasmon. The lowest zero that is sharp, or has little loss, is the plasmon at 14.03 eV.", "For light polarised along a, the ε₂ of the transitions between bands is already over 1 at 0.3 eV, the lowest energy that is looked at, so no onset is given. A clear window, in which it stays under 1 just above the plasmon, is looked for only where the plasmon lies under 5 eV.", "At 633 nm, by axis, ε is 0.95 + 9.0i along a, 0.00 + 17i along b and −1.4 + 18i along c. Depending on the polarisation, it reflects 38% along a, 52% along b and 53% along c, a contrast of 15 points.", "The absorption of a small sphere of it in water has no strong, clear peak between 0.5 and 5 eV, but rises to 66 μm² per μm³ by 5 eV. The sphere's plasmon needs ε₁ near −3.5 and a small ε₂.", "From 3.58 eV to 5.90 eV, ε₁ is negative for one polarisation and positive for another, and that is the widest of several such stretches. But to count as hyperbolic it has to be larger in size than ε₂ in both, and no such range is 0.05 eV wide. Within that stretch it comes nearest at 3.80 eV, where ε is 2.5 + 9.3i along a, −0.13 + 8.5i along b and −1.7 + 9.5i along c."]}, "run_times": {"this_property": ["r²SCAN single point with independent-particle optics (8 atoms, 384 k-points, 192-point k-mesh for the optics, 129 bands, k·p interpolation between the k-points): 1.9 min on 4 vCPUs (AMD EPYC)."]}}